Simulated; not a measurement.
{"formula": "Y2W2O9", "space_group": "P2_1/c", "property": "band gap", "method": {"name": "HSE06, without phonons or spin–orbit coupling, but for the values that name the coupling", "program": "dft"}, "notes": ["The change that spin–orbit coupling makes to the gap is from HSE06 made self-consistent with it.", "Coordinates of k are in the reciprocal axes of the conventional cell."], "values": {"band_gap_eV": 4.69, "gap_type": "direct", "valence_top_at": "Γ", "conduction_bottom_at": "Γ", "least_direct_gap_eV": 4.69, "band_gap_with_spin_orbit_eV": 4.67, "least_direct_gap_with_spin_orbit_eV": 4.67}, "structure": {"cell": {"a": 7.537, "b": 9.627, "c": 9.131, "beta": 108.05}, "sites": [["Y", "4e", 0.2069, 0.0482, 0.4306], ["Y", "4e", 0.2723, 0.0588, 0.8412], ["W", "4e", 0.0768, 0.7223, 0.4633], ["W", "4e", 0.436, 0.7441, 0.2674], ["O", "4e", -0.0022, 0.5916, 0.3175], ["O", "4e", 0.0537, 0.1038, 0.6077], ["O", "4e", 0.0941, 0.2046, 0.9319], ["O", "4e", 0.2358, 0.6336, 0.1455], ["O", "4e", 0.2482, 0.6819, 0.8665], ["O", "4e", 0.2745, 0.6197, 0.5814], ["O", "4e", 0.3923, 0.2114, 0.3351], ["O", "4e", 0.4372, 0.0931, 0.6536], ["O", "4e", 0.4891, 0.1125, 0.0884]], "relaxed_in": "r²SCAN", "starting_structure": "a calculated one from the Alexandria database"}, "ground_state": {"method": "r²SCAN", "program": "dft", "energy_above_hull_meV_per_atom": 14, "band_gap_eV": 3.64, "band_gap_with_spin_orbit_eV": 3.62, "magnetic_order": "none"}, "notes_on_the_results": {"notes": ["The conduction bands are as low at a point near k = (0, 0.22, 0), to within 0.01 eV."], "on_the_method": {"known_error": "In our tests on 35 oxides of early transition metals to which it gave over 4 eV, HSE06's gap was always wider than the measured one, mostly an edge of absorption, by 1.0 eV on average."}}, "run_times": {"this_property": ["HSE06 single point with band energies (52 atoms, 12 k-points, bands at 9 k-points): 48 s on 32 vCPUs (AMD EPYC).", "HSE06 single point with band energies (52 atoms, 6 k-points, bands at 2 k-points): 34 s on 16 vCPUs (AMD EPYC).", "HSE06+SOC single point with band energies (52 atoms, 6 k-points, bands at 2 k-points): 2.6 min on 32 vCPUs (AMD EPYC).", "Together these used 2.0 vCPU-hours."]}}